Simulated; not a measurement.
{"step": "SiClN(C(CH3)(NCH(CH3)2))(CH(CH3)2)* → iPr-amd* + SiCl*", "abbreviations": {"iPr-amd": "N,N'-diisopropylacetamidinate, C8H17N2"}, "face": "CoSi₂(110)", "about": "Part of a network of reactions for the thermal atomic layer deposition of CoSi2 on itself. The slab was cut from the crystal at rev-vdW-DF2's lattice (a = 5.349 Å), and is 7.6 Å thick, with its lowest 60% of atoms held and Co and Si outermost. In rev-vdW-DF2 its surface energy is 16% above that of the lowest face that was tried, (111), at chemical potentials midway between those of the film's equilibria with its two neighbouring solids. In rev-vdW-DF2's tests of this slab with Cl, CO and an adatom, a finer k-mesh than the energies' moved an energy of adsorption by up to 0.03 eV (1.8%), a wider cell (where the site was the same) by 0.02 eV (1.3%), and more held layers by 0.03 eV (1.8%), where the percentages are of those energies' mean size.", "method": "Plane-wave PAW DFT in our DFT code. rev-vdW-DF2 made the structures and vibrations, from starts that learned potentials proposed, and r²SCAN+rVV10, optB88-vdW and RPBE are single points on those structures. optB88-vdW is close kin to rev-vdW-DF2, so their agreement shows little, and RPBE has no dispersion, so it binds large fragments too weakly. A star marks what is adsorbed. Each fragment is alone in its cell on a clean face, where a film that grows is crowded and rough. Energies are electronic, with no zero-point energy unless they say so. The slab is Co40Si80, with its lowest 72 atoms held, in a cell of 1.62 nm² by 27.5 Å, with a dipole correction. Its k-mesh is 2×2 shifted for structures and 2×2 shifted for energies, which are extrapolated from a Gaussian smearing of 0.2 eV. Each energy had a search for lower electronic states. rev-vdW-DF2's also tested for a magnet, and the other methods have spin only where it found one. Wavenumbers are with the slab held still, so by the reduced mass the stretch of a bond to one of its atoms is too low, by up to about half where that atom is much the lighter. Reactants and products are each at their lowest found, and apart, from runs that aren't among those timed here. Atoms count as bonded within 1.22 times the sum of their covalent radii plus 0.1 Å, and hollows of different stacking aren't told apart.", "search": "The learned potential PET-MAD began 18 scans and 40 guesses with the bonds half made, and refined the lowest, which it also tried at 24 other places. Another learned potential climbed from 32 copies of the lowest tops. DFT tried 2 of the lowest paths, and a lower one may exist. Moves between sites and conformers are taken to be faster than the step. One calculator jumped between all these structures, which is the likely cause of any warning on its trajectory's energy.", "known_errors": ["Against 15 barriers of small molecules on Ru, Rh, Ir and NiAl, derived from measurements (three are those of functionals that match molecular beams, one of them RPBE), the mean absolute error was 0.41 eV (46% of the mean size) in rev-vdW-DF2, 0.50 (55%) in r²SCAN+rVV10, 0.35 (39%) in optB88-vdW and 0.16 (18%) in RPBE. On average rev-vdW-DF2 put the 7 from the gas 0.56 eV (77%) too low, the 5 splittings on the surface 0.29 eV (31%) too low and the 3 recombinations 0.28 eV (22%) too high. In rev-vdW-DF2, 29 differences between them of over 0.2 eV (0.87 on average) were 58% off, and 86% had the right sign. So rev-vdW-DF2 missed our pass mark (0.2 eV and 25%, with differences under 50% off and 85% right in sign). RPBE met it. Trends between faces are barely tested. No measured case had a halogen, a precursor or a large ligand, or was on Mo or a silicide.", "A random 162 steps were searched again on PET-MAD alone, about three times as hard and from another seed. In rev-vdW-DF2 its top was over 0.1 eV lower (about 14% of a typical barrier) in 24, and that much higher in 11. Only 10 of the lower ones were converged saddles that lead to the products, and those were at most 0.5 eV lower.", "As a test of the program alone, VASP made r²SCAN+rVV10 single points on the same structures for 1099 steps of smaller fragments without spin. Its barriers differed from our DFT code's by a mean 0.004 eV (0.6% of their mean size), and by at most 0.03."], "outcome": "On the lowest proposed path DFT found no saddle, and its start relaxed straight to the products. The top is no stationary point: DFT relaxed it with its reacting coordinates held where PET-MAD's path was highest, and with springs on any other bond within the adsorbate that was about to part.", "top_above_the_reactants_eV": {"rev-vdW-DF2": 0.23, "r²SCAN+rVV10": 0.38, "optB88-vdW": 0.31, "RPBE": 0.26, "range": "0.15 eV, 51% of their mean size (0.15 eV without RPBE)"}, "reaction_energy_eV": {"rev-vdW-DF2": -0.65, "r²SCAN+rVV10": -0.76, "optB88-vdW": -0.51, "RPBE": -1.02, "range": "0.51 eV, 69% of their mean size (0.25 eV without RPBE)", "signs": "agree"}, "rates": {"about": "By transition-state theory, at kT/h over the highest in free energy of the top and the two sides, with no tunnelling, diffusion or count of equivalent paths. Where two fragments meet, a constant is per site, and is to be multiplied by both coverages. The adsorbate's atoms vibrate harmonically on a rigid slab, with imaginary modes and those under 50 cm⁻¹ raised to that, which understates the entropy of what is loosely bound.", "°C": [200, 300, 400], "forward": {"rev-vdW-DF2_zero_point_change_to_the_top_eV": 0.02, "rev-vdW-DF2_prefactor_over_the_top_at_300_°C_per_s": "3.8e+12", "log10_rate_constant_per_s": {"rev-vdW-DF2": [9.9, 10.4, 10.7], "r²SCAN+rVV10": [8.3, 9.1, 9.6], "optB88-vdW": [9.0, 9.7, 10.1], "RPBE": [9.6, 10.1, 10.5], "range": [1.6, 1.3, 1.1], "range_without_RPBE": [1.6, 1.3, 1.1]}}, "backward": {"rev-vdW-DF2_zero_point_change_to_the_top_eV": -0.01, "rev-vdW-DF2_prefactor_over_the_top_at_300_°C_per_s": "3.9e+11", "log10_rate_constant_per_s": {"rev-vdW-DF2": [2.3, 3.9, 5.1], "r²SCAN+rVV10": [-0.4, 1.7, 3.2], "optB88-vdW": [3.0, 4.5, 5.5], "RPBE": [-1.9, 0.4, 2.1], "range": [4.9, 4.1, 3.4], "range_without_RPBE": [3.4, 2.8, 2.3]}}}, "in_rev-vdW-DF2": {"apart": {"SiClN(C(CH3)(NCH(CH3)2))(CH(CH3)2)*": "C to 1 Si; N to 1 Si; Si to 1 Co and 2 Si", "iPr-amd*": "N to 1 Co; N to 1 Si", "SiCl*": "Si to 2 Co and 4 Si"}, "along_the_path": {"top": {"eV_against_the_top_on_the_structures_mesh": 0.0, "parting_N17–Si18_Å": 2.24, "bonded": "N to 1 Co; N to 1 Si; Si to 1 Co and 3 Si"}, "after": {"eV_against_the_top_on_the_structures_mesh": -0.26, "parting_N17–Si18_Å": 3.1, "bonded": "N to 1 Co; N to 1 Si; Si to 2 Co and 3 Si"}}, "at_the_top": {"bonds_to_the_slab_Å": {"N6–Co(s)": [1.97], "N17–Si(s)": [1.99], "Si18–Co(s)": [2.39], "Si18–Si(s)": [2.49, 2.59, 2.92]}, "own_bonds_Å": {"C1–C5": 1.5, "C5–N6": 1.3, "N6–C7": 1.5, "C7–C9": 1.53, "C7–C13": 1.53, "C5–N17": 1.42, "N17–Si18": 2.24, "Si18–Cl19": 2.12, "N17–C20": 1.53, "C20–C22": 1.53, "C20–C26": 1.53}, "bader_charge_e": -0.44, "bader_charges_e": {"C1": 0.03, "C5": 0.93, "N6": -1.1, "C7": 0.3, "C9": 0.02, "C13": 0.02, "N17": -1.31, "Si18": 0.95, "Cl19": -0.73, "C20": 0.25, "C22": 0.02, "C26": 0.01}, "work_function_eV": {"clean": 5.1, "with_it": 4.18}, "d_band_centre_of_the_bonded_atoms_when_clean_eV": -1.15, "largest_move_of_a_slab_atom_Å": 0.26, "wavenumbers_cm-1": "38i 49 63 80 100 111 120 132 142 153 166 175 183 202 209 221 241 247 261 286 308 322 346 389 408 419 433 460 509 560 614 694 732 786 857 887 904 905 934 935 968 1003 1008 1099 1110 1113 1117 1143 1150 1218 1279 1304 1341 1346 1350 1357 1370 1374 1386 1409 1416 1426 1427 1433 1437 1441 1451 1458 1462 1546 2841 2926 2928 2942 2946 2948 2985 2991 3004 3006 3009 3020 3025 3030 3034 3071 3115", "structure_Å": "C1 0.00 0.00 4.20; H2 -0.70 0.77 4.53; H3 -0.27 -0.93 4.70; H4 1.01 0.28 4.52; C5 -0.05 -0.18 2.71; N6 0.29 -1.28 2.10; C7 0.84 -2.46 2.85; H8 1.24 -3.08 2.04; C9 2.04 -2.16 3.75; H10 2.72 -1.43 3.28; H11 2.61 -3.10 3.87; H12 1.78 -1.82 4.76; C13 -0.27 -3.28 3.51; H14 -1.07 -3.51 2.79; H15 -0.72 -2.78 4.38; H16 0.16 -4.23 3.86; N17 -0.57 0.87 1.91; Si18 -2.61 0.12 1.34; Cl19 -3.18 -0.33 3.33; C20 -0.50 2.29 2.46; H21 -0.53 2.90 1.53; C22 -1.69 2.77 3.29; H23 -2.65 2.59 2.80; H24 -1.73 2.34 4.30; H25 -1.58 3.87 3.40; C26 0.84 2.64 3.11; H27 1.68 2.10 2.64; H28 1.03 3.72 2.96; H29 0.86 2.45 4.19; Co(s) 0.10 -1.48 0.15; Si(s) 0.19 0.84 0.06; Co(s) -4.13 1.49 0.10; Si(s) -4.41 -0.80 -0.11; Si(s) -2.20 2.55 -0.22; Si(s) -2.21 -2.10 0.07"}}, "notes": ["Whatever has over nine atoms other than H is in a wider cell than the rest. Each energy is taken against its own cell's clean slab.", "Another path has a saddle in rev-vdW-DF2, at +0.31 eV from this top."], "run_times": ["a search for a fragment's poses with the learned potential PET-MAD (149 atoms): 3,210 s on 16 vCPUs (Intel Xeon).", "a search for a step's saddles with the learned potential PET-MAD (149 atoms): 1,602 s on 16 vCPUs (Intel Xeon).", "rev-vdW-DF2 search for a saddle and its ends in our DFT code, with the learned potential PET-MAD choosing the steps, 2 runs (149 atoms): 899 to 3,781 s each on 16 vCPUs (Intel Xeon).", "rev-vdW-DF2 relaxation of a slab in our DFT code (120 atoms): 55 s on 16 vCPUs (AMD EPYC).", "rev-vdW-DF2 single point on a slab in our DFT code, with a search for lower electronic states, 3 runs (120 to 149 atoms): 70 to 1,213 s each on 16 vCPUs (AMD EPYC, Intel Xeon).", "r²SCAN+rVV10 single point on a slab in our DFT code, with a search for lower electronic states, 2 runs (120 to 149 atoms): 239 to 1,019 s each on 16 vCPUs (AMD EPYC, Intel Xeon).", "optB88-vdW single point on a slab in our DFT code, with a search for lower electronic states, 2 runs (120 to 149 atoms): 33 to 64 s each on 16 vCPUs (AMD EPYC).", "RPBE single point on a slab in our DFT code, with a search for lower electronic states, 2 runs (120 to 149 atoms): 49 to 103 s each on 16 vCPUs (AMD EPYC, Intel Xeon).", "searches for saddles and their ends with a learned potential, and not DFT (149 atoms): 25 s on one shared H100.", "rev-vdW-DF2 force constants of an adsorbate by finite differences in our DFT code, 5 runs (149 atoms): 954 to 2,174 s each on 16 vCPUs (AMD EPYC, Intel Xeon)."]}